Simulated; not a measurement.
{"material": "amorphous Y₀.₉B₀.₁O₁.₅ on 4H-SiC", "family": "amorphous insulators on GaN and silicon carbide", "design": {"channel": "4H-SiC", "host": "Y", "guest": "B", "share": 0.1, "nitrogen": 0}, "what": "one cell of amorphous Y₀.₉B₀.₁O₁.₅", "formula": "Y36B4O60", "method": "Quenched from the melt with the learned potential PET-MAD, which also gave the vibrations, and relaxed with its cell in r²SCAN (our DFT code). The gap with vibrations is from one snapshot, so its difference from the gap at rest is noisy. A gap is at Γ. It passes over one filled level for every 20 anions, and up to as many empty ones that are spread over fewer than ten atoms. The optical permittivity is from r²SCAN in VASP.", "check_against_measurements": {"summary": "Barriers for holes were compared with 18 photoemission values from three groups, mostly of simple oxides on GaN. A change of insulator within one group's values was 0.63 eV off, against 1.03 eV for predicting no change, but among the metal oxides alone it was hardly better than predicting no change. Barriers for electrons failed the same check (1.6 eV off, no better than no change), and oxynitrides, the interface's own dipole and the other properties are unchecked.", "properties": {"barrier for holes": {"bar": "missed, with an error in a change of 0.63 eV, where 0.5 was allowed and predicting no change gives 1.03", "least_change_taken_as_resolved": "0.65 eV"}}, "failed": {"barrier for electrons": "an error in a change of 1.63 eV, against a bar of 0.50 and 1.60 for predicting no change"}}, "known_limit": "Against 12 measured cases on GaN and SiC, ten of this method's conduction edges were within about 0.8 eV, as often high as low. MgO's was about 3 eV too low, and that of an oxide of Al and Ti 1.5 eV too high. So a change in the barrier for electrons between insulators was no better than predicting none.", "caveats": ["By our own rule, a cell is partly crystallised if its cations' strongest Bragg peak is over half a perfect crystal's. Glassy ones have 0.15 to 0.4 of it, and some lie between.", "The hybrid's gaps of these glasses can miss those of real films by about 2 eV either way. Silica's is 9.9 eV against a measured 8.9 (Afanas'ev and Stesmans, 2000), and MgO's barriers on GaN are 2.3 eV for holes and 0.1 for electrons, against a measured 1.2 and 2.8 (Supardan and colleagues, 2019)."], "quench_ps": 14.1, "partly_crystallised": false, "density_g_cm3": 4.826, "optical_permittivity_zz": 3.699, "gap_ev": {"r2scan": 4.234, "hse06": 5.226, "dielectric_dependent_pbe0": 6.144, "dielectric_dependent_pbe0_with_vibrations": 5.643}, "cations": {"B": {"anions_around": 3.25, "median_bond_angstrom": 1.382}, "Y": {"anions_around": 6.194, "median_bond_angstrom": 2.289}}, "largest_force_left_ev_angstrom": 0.023, "structure_from_learned_potential": {"lattice_angstrom": [[11.365, 0.0, 0.0], [0.0, 11.365, 0.0], [0.0, 0.0, 11.365]], "sites_fractional": [["O", 0.1409, 0.8053, 0.8803], ["Y", 0.9525, 0.1992, 0.838], ["Y", 0.7787, 0.024, 0.626], ["O", 0.3181, 0.3107, 0.6924], ["Y", 0.6286, 0.744, 0.5139], ["O", 0.7614, 0.1332, 0.7918], ["Y", 0.1616, 0.64, 0.4198], ["Y", 0.5347, 0.0192, 0.3354], ["O", 0.8482, 0.3832, 0.8821], ["Y", 0.2444, 0.6949, 0.0005], ["Y", 0.7284, 0.792, 0.0969], ["O", 0.6529, 0.8708, 0.661], ["O", 0.8046, 0.4458, 0.4052], ["O", 0.9281, 0.9724, 0.4872], ["O", 0.6617, 0.8809, 0.9328], ["Y", 0.507, 0.8434, 0.7932], ["O", 0.1043, 0.5526, 0.0047], ["O", 0.0431, 0.0155, 0.1799], ["Y", 0.2246, 0.967, 0.8314], ["O", 0.8222, 0.9513, 0.1236], ["O", 0.0002, 0.749, 0.3682], ["Y", 0.4557, 0.724, 0.265], ["O", 0.3707, 0.36, 0.0375], ["O", 0.5185, 0.2956, 0.4745], ["O", 0.3437, 0.5748, 0.8747], ["O", 0.884, 0.8945, 0.7229], ["O", 0.1557, 0.5054, 0.7532], ["O", 0.6328, 0.4401, 0.9953], ["O", 0.0314, 0.511, 0.491], ["Y", 0.0799, 0.1001, 0.517], ["Y", 0.5042, 0.5756, 0.99], ["Y", 0.4342, 0.9793, 0.0369], ["O", 0.3357, 0.842, 0.7102], ["O", 0.5582, 0.592, 0.3989], ["O", 0.5566, 0.4685, 0.7201], ["O", 0.6605, 0.3473, 0.2271], ["Y", 0.2676, 0.4317, 0.1899], ["O", 0.121, 0.5342, 0.2651], ["Y", 0.7278, 0.0627, 0.9798], ["Y", 0.4641, 0.4823, 0.5312], ["O", 0.4428, 0.0206, 0.5122], ["O", 0.107, 0.2968, 0.9061], ["O", 0.2507, 0.029, 0.0434], ["Y", 0.2756, 0.6572, 0.7061], ["B", 0.8845, 0.7213, 0.3636], ["O", 0.1816, 0.9906, 0.4054], ["Y", 0.9732, 0.801, 0.5835], ["Y", 0.0047, 0.8917, 0.0107], ["Y", 0.997, 0.5115, 0.8507], ["O", 0.2178, 0.0554, 0.6501], ["Y", 0.7977, 0.3418, 0.0696], ["Y", 0.2069, 0.9212, 0.2333], ["O", 0.8802, 0.4749, 0.1723], ["Y", 0.0013, 0.3753, 0.3263], ["O", 0.2983, 0.7677, 0.3718], ["O", 0.1053, 0.2735, 0.459], ["Y", 0.2953, 0.8952, 0.5233], ["Y", 0.998, 0.6249, 0.148], ["O", 0.7076, 0.0762, 0.4178], ["O", 0.1544, 0.7583, 0.5808], ["O", 0.423, 0.038, 0.8278], ["O", 0.9645, 0.3688, 0.6766], ["Y", 0.8798, 0.0305, 0.2948], ["Y", 0.7806, 0.7511, 0.7992], ["O", 0.6016, 0.6569, 0.1433], ["O", 0.8764, 0.7293, 0.9884], ["B", 0.5845, 0.5943, 0.7168], ["O", 0.3798, 0.3933, 0.3522], ["Y", 0.5265, 0.2696, 0.1124], ["Y", 0.157, 0.397, 0.593], ["Y", 0.7175, 0.2698, 0.4024], ["B", 0.8876, 0.2857, 0.6322], ["Y", 0.6738, 0.3394, 0.8174], ["Y", 0.8551, 0.5186, 0.5744], ["O", 0.8245, 0.7072, 0.47], ["O", 0.8821, 0.2178, 0.309], ["O", 0.1178, 0.7823, 0.1276], ["O", 0.1281, 0.3017, 0.1934], ["Y", 0.2717, 0.39, 0.8677], ["O", 0.6975, 0.6131, 0.6535], ["O", 0.9267, 0.1717, 0.6296], ["Y", 0.3938, 0.1364, 0.6581], ["O", 0.4882, 0.6571, 0.6444], ["O", 0.5963, 0.6582, 0.8307], ["O", 0.4107, 0.8045, 0.9645], ["O", 0.456, 0.2052, 0.2937], ["B", 0.4476, 0.295, 0.3724], ["O", 0.9246, 0.6426, 0.7192], ["O", 0.5791, 0.0714, 0.1287], ["O", 0.891, 0.179, 0.0228], ["O", 0.5947, 0.8362, 0.3503], ["Y", 0.7039, 0.5349, 0.2678], ["O", 0.2832, 0.5407, 0.5433], ["O", 0.3582, 0.604, 0.1392], ["Y", 0.1014, 0.1653, 0.0685], ["O", 0.4031, 0.9124, 0.2143], ["O", 0.7745, 0.3185, 0.6062], ["O", 0.829, 0.703, 0.2574], ["O", 0.6363, 0.2254, 0.9654], ["O", 0.0519, 0.0433, 0.8976]]}, "structure_after_r2scan": {"lattice_angstrom": [[11.449, 0.243, -0.161], [0.243, 11.439, 0.238], [-0.161, 0.238, 11.057]], "sites_fractional": [["O", 0.1215, 0.8145, 0.8454], ["Y", 0.951, 0.1995, 0.8299], ["Y", 0.7812, 0.0092, 0.6413], ["O", 0.3125, 0.3082, 0.7013], ["Y", 0.6372, 0.7419, 0.5122], ["O", 0.7564, 0.1383, 0.7887], ["Y", 0.1449, 0.6573, 0.412], ["Y", 0.5431, 0.018, 0.3388], ["O", 0.8342, 0.3852, 0.8739], ["Y", 0.2318, 0.6984, 0.9831], ["Y", 0.711, 0.8057, 0.1303], ["O", 0.6625, 0.8564, 0.6707], ["O", 0.8256, 0.4297, 0.4023], ["O", 0.9445, 0.9554, 0.5545], ["O", 0.6258, 0.8953, 0.9552], ["Y", 0.5017, 0.8495, 0.7867], ["O", 0.1063, 0.5529, 0.0055], ["O", 0.0535, 0.0101, 0.145], ["Y", 0.2375, 0.9704, 0.8277], ["O", 0.8301, 0.95, 0.1274], ["O", 0.9778, 0.7715, 0.3359], ["Y", 0.455, 0.7221, 0.2649], ["O", 0.3833, 0.3778, 0.0389], ["O", 0.481, 0.2809, 0.4997], ["O", 0.3421, 0.5779, 0.872], ["O", 0.872, 0.894, 0.8034], ["O", 0.1572, 0.514, 0.7499], ["O", 0.6311, 0.4468, 0.0761], ["O", 0.0318, 0.5218, 0.4879], ["Y", 0.0636, 0.1105, 0.5055], ["Y", 0.4979, 0.5675, 0.0003], ["Y", 0.4464, 0.9864, 0.0295], ["O", 0.3339, 0.8396, 0.697], ["O", 0.5692, 0.5901, 0.3964], ["O", 0.5476, 0.4691, 0.7255], ["O", 0.6922, 0.3025, 0.2459], ["Y", 0.2643, 0.4431, 0.1839], ["O", 0.1179, 0.5383, 0.2649], ["Y", 0.7236, 0.0672, 0.9837], ["Y", 0.4691, 0.481, 0.5217], ["O", 0.43, 0.0038, 0.4969], ["O", 0.0992, 0.3091, 0.8999], ["O", 0.2664, 0.0534, 0.0355], ["Y", 0.2918, 0.6528, 0.6906], ["B", 0.8744, 0.72, 0.3611], ["O", 0.1371, 0.9846, 0.3772], ["Y", 0.005, 0.8065, 0.6802], ["Y", 0.9846, 0.9014, 0.9843], ["Y", 0.0024, 0.491, 0.8555], ["O", 0.2155, 0.0558, 0.6321], ["Y", 0.8006, 0.3347, 0.0657], ["Y", 0.2171, 0.9168, 0.2083], ["O", 0.889, 0.4662, 0.1611], ["Y", 0.0112, 0.3822, 0.3236], ["O", 0.2877, 0.7754, 0.358], ["O", 0.1242, 0.2806, 0.4604], ["Y", 0.2749, 0.9017, 0.5121], ["Y", 0.9851, 0.6326, 0.1393], ["O", 0.6951, 0.0687, 0.4596], ["O", 0.1537, 0.755, 0.5771], ["O", 0.4287, 0.0415, 0.8042], ["O", 0.9666, 0.368, 0.6723], ["Y", 0.9406, 0.9843, 0.292], ["Y", 0.7678, 0.734, 0.8222], ["O", 0.5902, 0.6667, 0.138], ["O", 0.8557, 0.7301, 0.0076], ["B", 0.5801, 0.5925, 0.7173], ["O", 0.4072, 0.4001, 0.3312], ["Y", 0.536, 0.2755, 0.1295], ["Y", 0.1624, 0.4044, 0.5912], ["Y", 0.7639, 0.2398, 0.4162], ["B", 0.8807, 0.2999, 0.6274], ["Y", 0.674, 0.3259, 0.7923], ["Y", 0.8588, 0.5296, 0.5695], ["O", 0.83, 0.7097, 0.475], ["O", 0.927, 0.1697, 0.3466], ["O", 0.1113, 0.7861, 0.1072], ["O", 0.136, 0.3074, 0.1862], ["Y", 0.2754, 0.393, 0.8681], ["O", 0.6955, 0.6035, 0.6612], ["O", 0.9071, 0.1846, 0.6097], ["Y", 0.3872, 0.1422, 0.6314], ["O", 0.4903, 0.6579, 0.6327], ["O", 0.5851, 0.6542, 0.8351], ["O", 0.367, 0.8349, 0.9433], ["O", 0.4537, 0.1995, 0.3022], ["B", 0.4447, 0.2896, 0.3777], ["O", 0.9193, 0.6414, 0.7389], ["O", 0.583, 0.0772, 0.1313], ["O", 0.8943, 0.1721, 0.0147], ["O", 0.6147, 0.833, 0.3316], ["Y", 0.703, 0.5134, 0.2547], ["O", 0.2875, 0.5406, 0.5266], ["O", 0.352, 0.6171, 0.1337], ["Y", 0.1115, 0.1718, 0.0607], ["O", 0.4135, 0.911, 0.2074], ["O", 0.7677, 0.3422, 0.6124], ["O", 0.8161, 0.6757, 0.2632], ["O", 0.6429, 0.245, 0.9687], ["O", 0.0654, 0.0534, 0.8807]]}, "run_times": ["r²SCAN and HSE06 on the channel's crystal in our DFT code (8 atoms): 8 s on 16 vCPUs (Intel Xeon).", "melt, quench and vibrations of the glass with PET-MAD, 6 runs (100 atoms): 1,810 to 1,949 s each on 4 vCPUs (AMD EPYC).", "r²SCAN relaxation of the glass in our DFT code, 6 runs (100 atoms): 137 to 576 s each on 16 vCPUs (Intel Xeon).", "levels of the glass in our DFT code, once with HSE06 and twice with dielectric-dependent PBE0, 6 runs (100 atoms): 255 to 721 s each on 16 vCPUs (Intel Xeon).", "melt and quench of the insulator on the channel with PET-MAD, 10 runs (275 atoms): 1,012 to 1,411 s each on 16 vCPUs (AMD EPYC, Intel Xeon).", "r²SCAN relaxation of the stack in our DFT code, 10 runs (371 atoms): 254 to 728 s each on 16 vCPUs (Intel Xeon)."]}